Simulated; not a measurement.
{"formula": "Pb3ZrTi2O9", "space_group": "Pmm2", "property": "point defect", "of": {"defect": "Al on Ti's site"}, "method": {"name": "r²SCAN supercell at one k-point, searched from several starting structures in PBEsol, relaxed in VASP, given its energies by single points in our DFT code, corrected for its size, and set against HSE06's band edges", "program": "VASP 6.6.1 for the supercells' structures, with our DFT code for their energies, our DFT code for the band edges and the permittivity, and pydefect 0.10.1 for the correction", "known_error": "Twenty-four acceptors' levels were 0.26 eV from measured ones on average, and mostly too deep, and localised holes were up to 0.8 eV too deep; formation energies were 0.5 eV off for Schottky and Frenkel pairs, nearly all in halides, and a like calculation of neutral oxygen vacancies was 0.8 eV off. All those tests but the oxygen vacancies' had VASP's energies for the supercells, and not our DFT code's. The cells weren't relaxed again in our DFT code, which would usually change the energies only slightly."}, "notes": ["Charges from +3 to −1 were calculated, in a supercell of 90 atoms whose images lie 9.6 Å apart. There, at one mean-value k-point, away from Γ, VASP relaxed 15 defect structures with PBEsol, and then, with r²SCAN, the best at each charge that the defect held. A relaxation stops, often at its first step in the second functional, once it is predicted to gain under 4 meV more in the first or 8 meV in the second, and that gain is counted. One that runs out of steps may have up to 50 meV left. The size correction (after Kumagai and Oba) uses a static permittivity of 18 to 131 by axis.", "Only the nearest neighbours are listed, so longer bonds may be left out. In such a compound of Pb and Ti, HSE06's gap may be too wide as well as too narrow, and the levels' depths err with it. The edges' error also passes into the formation energies of charged states, and of those with a shallow or localised carrier.", "The remaining notes are on the crystal's structure and ground state.", "The gap in r²SCAN is typically 20 to 30% too narrow, by our tests."], "caution": "Some of these results are doubtful; see the notes after them.", "values": {"host_band_gap_eV": 3.39, "stable_charges": [0, -1], "further_charges_may_be_stable": true, "transition_levels": [{"charges": "0/-1", "above_valence_band_eV": 0.15, "below_conduction_band_eV": 3.23}], "formation_energy_with_fermi_level_at_valence_band_top_eV": {"+1": null, "0": 1.71, "-1": 1.86}, "formation_energy_with_fermi_level_in_mid_gap_eV": 0.17, "growth_for_these_energies": {"favours_the_defect": "most", "chemical_potentials_from_elements_at_0_K_eV": {"Al": -6.62, "Ti": -8.03}, "in_equilibrium_with": ["the phases into which the crystal would decompose, in its place", "O₂ gas at 1000 K and 1 bar", "solid PbO from the Materials Project", "solid PbTiO₃ from the Materials Project", "solid Al₂O₃ from the Materials Project"]}, "unpaired_electrons": {"0": 1, "-1": 0}}, "structure": {"cell": {"a": 3.965, "b": 11.792, "c": 4.367}, "sites": [["Pb", "1a", 0, 0, 0], ["Pb", "2g", 0, 0.3251, 0.0011], ["Zr", "1d", 0.5, 0.5, 0.5586], ["Ti", "2h", 0.5, 0.1622, 0.5511], ["O", "1b", 0, 0.5, 0.6613], ["O", "1c", 0.5, 0, 0.6529], ["O", "1d", 0.5, 0.5, 0.1114], ["O", "2g", 0, 0.1625, 0.6438], ["O", "2h", 0.5, 0.163, 0.1517], ["O", "2h", 0.5, 0.3231, 0.6486]], "relaxed_in": "r²SCAN", "starting_structure": "a calculated one from the Materials Project"}, "ground_state": {"method": "r²SCAN", "program": "our DFT code", "energy_above_hull_meV_per_atom": 23, "magnetic_order": "none"}, "notes_on_the_results": {"notes": ["Aligned by the mean electrostatic potential, HSE06's valence-band top lies 0.39 eV below r²SCAN's, and its conduction-band bottom 0.54 eV above r²SCAN's, whose gap is 2.46 eV with the supercell's settings. These values leave out spin–orbit coupling, which narrows the ground state's gap by 0.02 eV. Unless it is said below, a deep level stays put while those edges move, so its depth changes by that edge's shift.", "The formation energies and levels are from single points in our DFT code with r²SCAN, at the same k-point, on the structures that VASP relaxed: the perfect cell's and the defect's at charges of +2, +1 and −1, and also as the trapped hole distorts it. The elements' energies are our DFT code's too, as the chemical potentials are. The structures, the spins, the orbitals that decide which states count and the relaxation that follows a capture are VASP's. So are r²SCAN's own gap and band edges above.", "At the level (0/−1) the hole is localised on and around one O (one with 1 Al, 2 Pb and 1 Ti neighbours). Its energy is taken from the orbital that it empties, in the distorted cell with that orbital filled, since r²SCAN would spread it out, and moves with the valence-band top from r²SCAN to HSE06. In our tests holes that spread this far over their neighbours came out 0.2 to 0.3 eV too deep in a cell of the usual size. So this acceptor may really be shallow. It isn't known whether the defect can turn positive, since no starting structure put a second hole into the first one's distortion.", "At a charge of −1, it has 5 O at 1.81 to 2.00 Å, where Ti had 5 O at 1.74 to 2.02 Å. At a charge of 0 the defect has the localised hole. 38% of its orbital is on one O, with 19% on one Pb and 6% on another O, up to 4.6 Å away. The first O's bond to Al, of 1.81 Å, hardly changes, its 2 bonds to Pb, of 2.49 Å, lengthen by between 0.25 and 0.64 Å, and its bond to Ti, of 2.56 Å, lengthens by 0.06 Å. The O moves 0.42 Å relative to those neighbours.", "At a charge of +1 it or the atoms near it can rearrange, but the best such structure that was found didn't come out stable: it has 6 O at 1.80 to 2.00 Å, where Ti had 5 O at 1.74 to 2.02 Å, and lies 0.6 Å off the site, and one O atom has moved 1.2 Å off its site, and two O have formed a bond of 1.53 Å.", "These energies put the crystal 23 meV per atom above its competing phases of other formulas, which is within the functional's error, so it is taken as level with them, which narrows the chemical potentials' range or fixes them.", "The following capture's numbers are only for information, and aren't settled, since the carrier is loosely trapped, and in GaN such a one's emission came out 0.8 eV too low. At a charge of 0 the defect can capture an electron from the conduction-band bottom, which frees 3.24 eV. The atoms then move, by 6.1 amu^½ Å in mass-weighted distance, and give 0.69 eV to phonons, so the emission peaks at 2.55 eV. Of that relaxation, 0.26 eV is the correction for the cell's size, mostly for the ions' polarisation beyond it. The motion and its forces are only those within the cell. By the forces that set off that motion, the phonons' mean energy is 46 meV, and so the Huang–Rhys factor is 15. That makes the band 0.42 eV wide at half its height in the cold, and 0.50 eV at 300 K. The two states' parabolas cross 2.4 eV up, which is the classical barrier to capture without light. Any error in HSE06's gap passes into these energies.", "O₂ is taken as no richer than at 1000 K and 1 bar, and all else is at 0 K. With the Fermi level less than 1.53 eV below the conduction-band bottom its energy is below zero, so it would form until it had pushed the Fermi level back.", "Another form of this crystal is 2 meV per atom lower, so this one may be unstable to a distortion that this supercell can't hold.", "With two or more holes, this defect may have a lower structure than the search found, since two O atoms can then bond, and not every pair was tried. So the values that this is likeliest to change aren't given, and the others are for the structures that were found."]}, "run_times": {"this_property": ["Our DFT code, r²SCAN single point (15 atoms, 50 k-points): 11 s on 4 vCPUs (AMD EPYC).", "Our DFT code, HSE06 single point with band energies (15 atoms, 50 k-points, bands at 5 k-points): 1.9 min on 16 vCPUs (AMD EPYC).", "Our DFT code, r²SCAN single point with band energies (15 atoms, 96 k-points, bands at 4 k-points): 15 s on 4 vCPUs (AMD EPYC).", "Our DFT code, r²SCAN DFPT Γ-point phonons, permittivity and Born charges with their ground state (15 atoms, 72 k-points, further k-points of its own for the field's response): 53 s on 16 vCPUs (AMD EPYC).", "Our DFT code, r²SCAN DFPT Γ-point phonons with their ground state (15 atoms, 288 k-points): 2.2 min on 16 vCPUs (AMD EPYC).", "pydefect, finite-size charge corrections, 22 runs: 2 to 8 s each on 4 vCPUs (AMD EPYC), summing to 80 s.", "Our DFT code, r²SCAN single point, 5 runs (90 atoms, 1 k-point): from 32 s to 3.5 min (charged cell) on 4 vCPUs (Intel Xeon), summing to 6.5 min.", "Our DFT code, r²SCAN single point with band energies (15 atoms, 96 k-points, bands at 16 k-points): 1.8 min on 4 vCPUs (Intel Xeon).", "Its runs, timed or not, include those on the perfect crystal, and any on an element, but not those behind its hull of competing phases."]}}